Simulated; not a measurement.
{"formula": "W3MoTe2Se6", "space_group": "P-6m2", "property": "Pockels effect", "method": {"name": "r²SCAN perturbation theory for χ⁽²⁾, the Raman tensors and the Born charges, and r²SCAN+rVV10 finite displacements for the vibrations at Γ, in a clamped cell at 0 K and at low optical frequency", "program": "The DFT code, with our own scripts for combining those by Veithen, Gonze and Ghosez's formula", "known_error": "In our tests on three crystals whose gaps in r²SCAN are under 1.5 eV, CdSe's r was 0.9 times the measured one, GaAs's 1.4 times, and CuCl's had the wrong sign."}, "notes": ["r is in Voigt's notation, with x along a and z along c. Symmetry gives the entries that aren't listed, and all change sign in the inverted crystal.", "Each largest value is over all polarisations of the light and directions of the field. The field's sense, which isn't given, is the one that makes r positive, and its parts' signs follow that.", "A field E changes the refractive index n by −n³rE/2.", "The values leave out spin–orbit coupling.", "The remaining notes are on the crystal's structure and ground state.", "Without spin–orbit coupling, a narrow gap in r²SCAN+rVV10 of a compound of Sb, Te, Hg or Tl can be too wide as well as too narrow."], "caution": "The crystal's structure or ground state is in some doubt; see the notes after the results.", "structure": {"cell": {"a": 3.354, "c": 26.874}, "sites": [["W", "1a", 0, 0, 0], ["W", "2h", "1/3", "2/3", 0.2429], ["Mo", "1b", 0, 0, 0.5], ["Te", "2h", "1/3", "2/3", 0.4305], ["Se", "2g", 0, 0, 0.1816], ["Se", "2g", 0, 0, 0.3042], ["Se", "2h", "1/3", "2/3", 0.0613]], "relaxed_in": "r²SCAN+rVV10", "starting_structure": "a calculated one from the Alexandria database"}, "values": {"largest_r_pm_per_V": 0.07, "largest_n3r_pm_per_V": 4.74, "largest_n3r_over_the_permittivity_along_the_field_pm_per_V": 0.29, "of_the_largest_r": {"light_polarised": "along a", "field": "at θ = 90° from z and φ = 90° from x", "electrons_part_pm_per_V": 0.06, "ions_part_pm_per_V": 0.01, "clamped_permittivity_along_the_field": 16.7, "vibrations_that_give_most": [{"frequency_cm-1": 243, "part_pm_per_V": 0.05, "kinetic_energy": "54% on Se and 46% on W"}, {"frequency_cm-1": 243, "part_pm_per_V": -0.02, "kinetic_energy": "54% on Se and 46% on W"}, {"frequency_cm-1": 242, "part_pm_per_V": -0.01, "kinetic_energy": "72% on Mo and 27% on Te"}]}, "of_the_largest_n3r_over_the_permittivity": {"light_polarised": "along a", "field": "at θ = 57° from z and φ = 90° from x", "refractive_index": 4.014, "r_pm_per_V": 0.06, "electrons_part_pm_per_V": 0.05, "ions_part_pm_per_V": 0.01, "clamped_permittivity_along_the_field": 13.8, "vibrations_that_give_most": [{"frequency_cm-1": 243, "part_pm_per_V": 0.04, "kinetic_energy": "54% on Se and 46% on W"}, {"frequency_cm-1": 243, "part_pm_per_V": -0.02, "kinetic_energy": "54% on Se and 46% on W"}]}, "r_pm_per_V": {"r22": -0.07}, "electrons_parts_pm_per_V": {"r22": -0.06}, "ions_parts_pm_per_V": {"r22": -0.01}, "refractive_indices_for_light_polarised": {"across c": 4.014, "along c": 2.613}}, "ground_state": {"method": "r²SCAN+rVV10", "program": "dft", "energy_above_hull_meV_per_atom": 26, "magnetic_order": "none"}, "notes_on_the_results": {"notes": ["The electrons' response keeps r²SCAN's own gap, which is about 1.1 eV on its k-mesh, though a mesh can miss the band edges. The cell is clamped, as above its acoustic resonances, so the part that a piezoelectric strain adds is left out.", "The product n³r is largest for about the same light and field as r.", "The remaining notes are on the crystal's structure and ground state.", "Learned potentials relaxed some other structures of this formula and put them higher, and DFT didn't calculate them, so one may still be lower."]}, "run_times": {"this_property": ["r²SCAN DFPT Raman tensors and χ⁽²⁾ with their ground state (12 atoms, 49 k-points, 288-point k-mesh for the density and further k-points of its own for the field's response): 24 min on 16 vCPUs (Intel Xeon).", "r²SCAN+rVV10 finite-difference Γ-point phonons with their ground state (12 atoms, 162 k-points): 2.2 min on 16 vCPUs (AMD EPYC).", "r²SCAN DFPT permittivity and Born charges with their ground state (12 atoms, 162 k-points, further k-points of its own for the field's response): 39 s on 16 vCPUs (AMD EPYC).", "Together these used 7.3 vCPU-hours."]}}